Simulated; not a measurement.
{"formula": "GaP3O9", "space_group": "P2_1/c", "property": "dielectric response", "method": {"name": "r²SCAN perturbation theory, at 0 K", "program": "dft", "known_error": "In our tests against measurements, in r²SCAN, electronic permittivities of main-group and closed-shell compounds were typically 4% too high (65 crystals), and static ones under 20 were 4% off (85, mostly measured at room temperature)."}, "notes": ["The indices and the reflectance, at normal incidence, hold well below the gap and above the vibrations, and the polarisability is by Clausius and Mossotti's relation. A single permittivity is a mean over directions, and the single index and the reflectance follow from the mean electronic permittivity. The principal indices are listed lowest first, and the birefringence is their spread.", "Tensors have x along a and y in the plane of a and b, and a Born tensor is that of the atom at its site's listed position, with a row for each direction of the field. An element's sites are numbered in the structure's order.", "The listed frequencies are harmonic, at Γ and transverse, with each degenerate set given once. Stability away from Γ wasn't calculated.", "The remaining notes are on the crystal's structure and ground state.", "The gap in r²SCAN is typically 20 to 30% too narrow, by our tests."], "values": {"static_permittivity": 4.63, "electronic_permittivity": 2.28, "ionic_permittivity": 2.35, "refractive_index": 1.51, "principal_refractive_indices": [1.506, 1.507, 1.52], "birefringence": 0.014, "reflectance_below_the_gap": 0.041, "electronic_polarisability_Å3_per_formula_unit": 13.5, "static_permittivity_tensor": [[4.47, 0, -0.05], [0, 4.61, 0], [-0.05, 0, 4.81]], "electronic_permittivity_tensor": [[2.27, 0, -0.01], [0, 2.27, 0], [-0.01, 0, 2.31]], "born_charges_e": [{"site": "Ga", "mean": 3.48, "tensor": [[3.63, 0.31, -0.34], [0.36, 3.46, -0.24], [-0.15, 0.22, 3.36]]}, {"site": "P1", "mean": 3.59, "tensor": [[3.07, -0.06, 0.2], [-0.32, 3.76, 0.68], [-0.2, -0.14, 3.93]]}, {"site": "P2", "mean": 3.7, "tensor": [[3.06, -0.24, -0.02], [-0.23, 3.8, -0.39], [0.12, 0.49, 4.23]]}, {"site": "P3", "mean": 3.5, "tensor": [[4.2, 0.61, 0.34], [0.42, 3.12, 0.02], [0.3, 0.3, 3.19]]}, {"site": "O1", "mean": -1.5, "tensor": [[-1.48, -0.61, -0.24], [-0.54, -1.8, -0.27], [-0.2, -0.19, -1.21]]}, {"site": "O2", "mean": -1.52, "tensor": [[-1.51, -0.12, 0.67], [-0.08, -1.01, 0.22], [0.63, 0.13, -2.05]]}, {"site": "O3", "mean": -1.8, "tensor": [[-0.75, 0.1, 0.21], [0.18, -1.94, -1.19], [0.27, -1.2, -2.72]]}, {"site": "O4", "mean": -1.52, "tensor": [[-0.94, -0.19, 0.11], [-0.22, -1.55, 0.44], [0.3, 0.68, -2.07]]}, {"site": "O5", "mean": -1.61, "tensor": [[-0.89, 0.11, 0.04], [0.06, -2.55, 0.75], [0.07, 0.57, -1.39]]}, {"site": "O6", "mean": -1.49, "tensor": [[-2.38, 0.28, -0.37], [0.22, -1.09, 0.09], [-0.47, 0.12, -0.99]]}, {"site": "O7", "mean": -1.66, "tensor": [[-1.78, -1.07, -0.11], [-1.0, -2.33, 0.17], [-0.13, -0.01, -0.86]]}, {"site": "O8", "mean": -1.5, "tensor": [[-2.42, 0.16, 0.44], [0.24, -0.9, 0.01], [0.42, 0.04, -1.19]]}, {"site": "O9", "mean": -1.67, "tensor": [[-1.82, 0.38, -0.92], [0.4, -0.97, 0.57], [-0.96, 0.47, -2.23]]}], "infrared_active_frequencies_cm-1": [57, 65, 100, 101, 129, 155, 161, 172, 182, 200, 204, 211, 211, 219, 222, 246, 253, 258, 278, 280, 287, 290, 297, 307, 315, 316, 324, 330, 334, 359, 361, 369, 375, 377, 383, 465, 467, 484, 486, 490, 499, 517, 531, 545, 552, 556, 556, 566, 572, 635, 636, 698, 704, 723, 724, 794, 796, 958, 969, 989, 1034, 1075, 1086, 1090, 1096, 1150, 1151, 1169, 1182, 1253, 1260, 1260, 1261, 1311, 1330], "permittivity_that_each_adds": [0.01, 0.03, 0.0, 0.0, 0.03, 0.01, 0.03, 0.01, 0.03, 0.03, 0.01, 0.04, 0.14, 0.11, 0.2, 0.05, 0.02, 0.02, 0.0, 0.0, 0.06, 0.01, 0.17, 0.01, 0.01, 0.03, 0.02, 0.01, 0.03, 0.04, 0.01, 0.01, 0.02, 0.03, 0.01, 0.04, 0.0, 0.05, 0.07, 0.1, 0.0, 0.09, 0.09, 0.01, 0.02, 0.03, 0.0, 0.0, 0.02, 0.0, 0.0, 0.0, 0.0, 0.0, 0.0, 0.01, 0.02, 0.07, 0.16, 0.05, 0.07, 0.02, 0.01, 0.0, 0.0, 0.0, 0.01, 0.0, 0.02, 0.05, 0.03, 0.01, 0.04, 0.01, 0.0], "other_optical_frequencies_cm-1": [75, 76, 84, 88, 94, 104, 108, 109, 139, 143, 162, 162, 195, 196, 197, 217, 222, 222, 251, 253, 274, 278, 279, 286, 295, 305, 312, 313, 326, 328, 330, 331, 342, 346, 401, 408, 410, 422, 441, 446, 468, 472, 475, 494, 536, 537, 543, 547, 549, 556, 599, 602, 620, 622, 719, 722, 752, 754, 770, 772, 903, 904, 1031, 1038, 1076, 1088, 1107, 1109, 1123, 1124, 1209, 1213, 1217, 1229, 1263, 1263, 1276, 1338], "highest_polar_longitudinal_frequency_cm-1": 1347}, "structure": {"cell": {"a": 6.204, "b": 15.243, "c": 8.303, "beta": 105.77}, "sites": [["Ga", "4e", 0.1179, 0.1377, 0.3779], ["P", "4e", 0.149, 0.0444, 0.7208], ["P", "4e", 0.2043, 0.1615, 0.0171], ["P", "4e", 0.413, 0.613, 0.207], ["O", "4e", 0.055, 0.0111, 0.34], ["O", "4e", 0.0635, 0.1535, 0.1356], ["O", "4e", 0.1609, 0.0748, 0.9057], ["O", "4e", 0.1745, 0.1221, 0.6188], ["O", "4e", 0.1801, 0.2385, 0.9052], ["O", "4e", 0.1967, 0.6599, 0.1425], ["O", "4e", 0.3702, 0.5142, 0.2545], ["O", "4e", 0.432, 0.1123, 0.4016], ["O", "4e", 0.4641, 0.1531, 0.1141]], "relaxed_in": "r²SCAN", "starting_structure": "a calculated one from the Materials Cloud three-dimensional crystals database, as copied in the data set Massive Atomic Diversity"}, "ground_state": {"method": "r²SCAN", "program": "dft", "energy_above_hull_meV_per_atom": 0, "magnetic_order": "none"}, "notes_on_the_results": {"notes": ["Of the 2.35 that the ions add to the mean permittivity, 0.20 comes from the vibration at 222 cm⁻¹ (kinetic energy 49% O, 33% Ga and 18% P). The lowest vibration that adds 0.1 or more is at 211 cm⁻¹ (51% O, 38% Ga and 11% P), and adds 0.14. The polar vibrations' mean frequency, weighted by what each adds and taken over inverse squares, is 318 cm⁻¹. That leaves out those under 161 cm⁻¹, which together add only 0.09.", "The lowest optical vibration's kinetic energy is 57% O, 22% P and 21% Ga, and the highest one's 59% O and 41% P.", "The structure's symmetry forbids piezoelectricity."]}, "run_times": {"this_property": ["r²SCAN DFPT Γ-point phonons, permittivity and Born charges with their ground state (52 atoms, 12 k-points, further k-points of its own for the field's response): 3.6 min on 16 vCPUs (AMD EPYC)."]}}